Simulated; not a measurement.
{"formula": "ZrAuGa", "space_group": "P-6m2", "property": "Bader charges", "method": {"name": "r²SCAN, with Bader's analysis of the density", "program": "our DFT code", "known_error": "In our tests on over 100 crystals, our DFT code's and VASP's mean charges of an element differed by 0.01 e in the median, and by about 0.3 e at most, in perchlorates, where our DFT code's match a calculation with all the electrons."}, "notes": ["Sites are numbered by element in the order of the structure's list, and are given only where an element's atoms differ by 0.05 e or more.", "A Bader charge is not an oxidation state: in a salt it's usually smaller, and in an alloy it also counts how the atoms share the space.", "Our own script averages the atoms' charges, and gives any maximum of the density on a bond between two like atoms of a non-metal or metalloid to those atoms.", "Electrons between the atoms, as in an electride, count as an atom's unless the density has a maximum there.", "The values leave out spin–orbit coupling."], "caution": "The crystal's structure or ground state is in some doubt; see the notes after the results.", "structure": {"cell": {"a": 4.344, "c": 6.796}, "sites": [["Zr", "1a", 0, 0, 0], ["Zr", "1b", 0, 0, 0.5], ["Au", "2h", "1/3", "2/3", 0.2119], ["Ga", "2i", "2/3", "1/3", 0.2888]], "relaxed_in": "r²SCAN", "starting_structure": "a calculated one from the Materials Project"}, "values": {"mean_charges_e": {"Zr": 1.66, "Au": -1.49, "Ga": -0.17}, "charges_of_unlike_sites_e": {"Zr1": 1.75, "Zr2": 1.57}, "mean_basin_volumes_Å3": {"Zr": 14.7, "Au": 24.2, "Ga": 16.6}}, "ground_state": {"method": "r²SCAN", "program": "our DFT code", "energy_above_hull_meV_per_atom": 0, "magnetic_order": "none"}, "notes_on_the_results": {"notes": ["The remaining notes are on the crystal's structure and ground state.", "Learned potentials relaxed some other structures of this formula and put them higher, and DFT didn't calculate them, so one may still be lower."]}, "run_times": {"this_property": ["Our DFT code, r²SCAN single point with Bader charges (6 atoms, 1,152 k-points): 30 s on 4 vCPUs (Intel Xeon)."]}}